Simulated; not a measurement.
{"material": "amorphous Ca₂Nb₂O₇ on Si", "family": "amorphous insulators on silicon, germanium and other cubic channels", "design": {"channel": "Si", "host": "Ca", "guest": "Nb", "share": 0.5, "nitrogen": 0}, "what": "band alignment of amorphous Ca₂Nb₂O₇ and Si(001), as the mean of 10 stacks", "method": "A stack is periodic, with two abrupt interfaces on Si(001), and has no native oxide, interlayer or hydrogen. No fixed charge is added. The insulator has just enough extra anions to take the electrons of the faces' cut bonds. The insulator was melted and quenched between the faces by the learned potential PET-MAD, with every mass set to 25 u, under restraints that keep the channel whole, its back bonds free of anions, the anions apart and the film unpolarised. Then r²SCAN relaxed it for up to about eight steps at one k-point, with the channel's inner planes held, and lined up the two sides by the potentials at their atoms. The insulator's edges are medians over 6 cells of the glass alone, which PET-MAD quenched and r²SCAN relaxed. They are from PBE0 with 1/ε∞ of exact exchange, in one snapshot of PET-MAD's zero-point and 300 K vibrations. The channel's edges are HSE06's at r²SCAN's lattice, with the valence edge raised as spin–orbit coupling raises r²SCAN's. The code is our DFT code, but for the channel's lattice and spin–orbit shift and the glass's ε∞, which are VASP's. VASP is version 6.6.1, in our patched build r9 for the channel, and our patched build r10 for the permittivity. Stacks and cells of the glass are tested by their structures, with limits of our own, and those that fail are left out of the means. A stack fails if no chain of bonds leads through its insulator, if it holds a molecule of N₂, or if it partly crystallised. A cell of the glass fails for either of the last two reasons, and also counts as partly crystallised if neighbouring cations' bond-order vectors q₆ overlap by over 0.5 on average. One with a bond between two anions is also run in r²SCAN on 2×2×2 k-points, and fails unless it has a gap of at least 0.5 eV there. Any that fail several tests are counted under only one. The method's own check against measurements was made without these tests. In 1 of the 6 cells of the glass that count, the relaxation stopped with a force of over 0.1 eV/Å left. The largest is 0.14 eV/Å. In 5 of the 6 cells of the glass that count, the conduction edge passes over a different number of empty levels in the snapshot than at rest, so its shift with the vibrations is partly a change of level. PET-MAD gives forces in two ways, as the gradient of its energy and by a quicker direct prediction, which needn't agree with it. The glass alone was quenched with the gradient. The stacks, and the glasses in the method's own check against measurements, were quenched with the direct forces. On average, the middles of the stacks' films are 86% as dense as the glass. The optical permittivity is from r²SCAN in VASP.", "check_against_measurements": {"summary": "This method failed its check, against internal photoemission from one group on 12 channels and photoemission from seven groups on silicon. Between channels, a change in the insulator's conduction edge over the channel's valence edge was 0.68 eV off (root mean square), where 0.5 was allowed and predicting no change gives 0.70. A change of insulator was 0.69 eV off for electrons, against 0.64, and 0.87 for holes, against 0.92. Without silica, both were about twice as far off as predicting no change. Against internal photoemission, the conduction edges of insulators other than silica lay 0.5 eV too low on silicon, on average, and 0.5 eV too high on germanium. Barriers for holes were 0.7 eV too high on average, and Al₂O₃'s and HfO₂'s on silicon 0.9 to 2.3 eV too high. Nine of the alloy channels weren't compared, SiGe among them. The channel's gap, which the barrier for electrons subtracts, is unchecked, as are the density, the permittivity and the bonds.", "properties": {}}, "caveats": ["The potential feels no long-range field, and it sets where the ions near the interface end up, and so the interface's dipole. Melting eight pairs again in r²SCAN moved their mean barriers by up to 0.7 eV, and the standard errors leave that out.", "A stack has a gap if r²SCAN gives it over 0.3 eV at its one k-point. The others are averaged in, and the mean is unsound if they are the majority.", "By our own rule, a cell is partly crystallised if its cations' strongest Bragg peak is over half a perfect crystal's. Glassy ones have 0.15 to 0.4 of it, and some lie between.", "The hybrid's gaps of these glasses can miss those of real films by about 2 eV either way. Silica's is 9.9 eV against a measured 8.9 (Afanas'ev and Stesmans, 2000)."], "percent_of_stacks_with_a_gap": 80.0, "channel_gap_ev": 1.117, "values": {"electron_barrier_ev": 0.965, "hole_barrier_ev": 3.799, "insulator_gap_ev": 5.882, "density_g_cm3": 3.758, "optical_permittivity": 3.582}, "standard_errors_of_sampling": {"electron_barrier_ev": 0.134, "hole_barrier_ev": 0.114, "insulator_gap_ev": 0.112, "density_g_cm3": 0.058, "optical_permittivity": 0.064}, "standard_deviation_between_stacks_ev": 0.335, "with_the_glass_edges_from": {"r2scan": {"electron_barrier_ev": 0.184, "hole_barrier_ev": 2.726}, "hse06": {"electron_barrier_ev": 0.566, "hole_barrier_ev": 3.427}, "dielectric_dependent_pbe0_at_rest": {"electron_barrier_ev": 1.016, "hole_barrier_ev": 4.0}}, "tests_of_the_structures": {"stacks": {"calculated": 10, "passed": 10}, "cells_of_the_glass": {"calculated": 6, "passed": 6}}, "definitions": "The barrier for holes is the channel's valence edge less the insulator's, and that for electrons is the insulator's conduction edge less the channel's. By our own rule, the glass's valence edge passes over one filled level for every 20 anions, which in oxides usually puts it 0.2 to 0.7 eV under the highest, and with nitrogen can put it further. Its conduction edge passes over up to as many empty levels that are spread over fewer than ten atoms.", "run_times": ["r²SCAN and HSE06 on the channel's crystal in our DFT code (8 atoms): 26 s on 16 vCPUs (Intel Xeon).", "melt and quench of the insulator on the channel with PET-MAD, 10 runs (214 atoms): 561 to 1,472 s each on 16 vCPUs (AMD EPYC, Intel Xeon).", "r²SCAN relaxation of the stack in our DFT code, 10 runs (214 atoms): 113 to 290 s each on 16 vCPUs (AMD EPYC, Intel Xeon).", "melt, quench and vibrations of the glass with PET-MAD, on its energy's gradient, 6 runs (99 atoms): 2,931 to 3,126 s each on 4 vCPUs (AMD EPYC).", "r²SCAN relaxation of the glass in our DFT code, 6 runs (99 atoms): 154 to 1,970 s each on 16 vCPUs (AMD EPYC, Intel Xeon).", "levels of the glass in our DFT code, once with HSE06 and twice with dielectric-dependent PBE0, 6 runs (99 atoms): 512 to 617 s each on 16 vCPUs (Intel Xeon)."]}